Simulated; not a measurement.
{"formula": "PbCrO4", "space_group": "P2_1/c", "property": "the elastic constants, and the bulk, shear and Young's moduli, in a hybrid", "method": {"name": "small strains in a hybrid, starting from the crystal as relaxed in HSEsol", "program": "dft", "run_in": "HSEsol", "as_run": ["The DFT code strained the relaxed crystal in HSEsol. Its stresses are corrected for a coarse k-mesh by runs of r²SCAN."], "in_general": "The crystal is strained slightly along each independent direction, in the hybrid that relaxed it and its own magnetic order. Each cell's atoms are relaxed on a coarse k-mesh, and r²SCAN's change of stress on a fine one corrects for that, except in a magnetic or correlated insulator, or where a strain nearly closes r²SCAN's gap. The moduli are Hill's means at 0 K. The DFT code relaxes the crystal and each strained cell's atoms, and gives the stresses. Our own scripts combine them and fit the constants."}, "notes": ["The DFT code strained the relaxed crystal in HSEsol. Its stresses are corrected for a coarse k-mesh by runs of r²SCAN."], "values": {"bulk_modulus_in_GPa": 45, "shear_modulus_in_GPa": 22, "Young's_modulus_in_GPa": 56}, "structure": {"cell": {"a": 6.735, "b": 7.384, "c": 8.674, "beta": 126.91}, "sites": [["Pb", "4e", 0.1845, 0.1381, 0.2856], ["Cr", "4e", 0.319, 0.6642, 0.2012], ["O", "4e", 0.1432, 0.6575, 0.6278], ["O", "4e", 0.1922, 0.5091, 0.2475], ["O", "4e", 0.3484, 0.5985, 0.0353], ["O", "4e", 0.403, 0.2103, 0.1138]], "relaxed_in": "HSEsol", "starting_structure": "a measured one from the Crystallography Open Database"}, "notes_on_the_results": {"notes": ["Elastic constants in GPa (atoms relaxed under strains of about 1%, x along a and y in the plane of a and b): C₁₁ = 106, C₁₂ = 16.7, C₁₃ = 29.5, C₂₂ = 83.6, C₂₃ = 33.1, C₃₃ = 61.0, C₄₄ = 27.7, C₅₅ = 15.5, C₆₆ = 18.1, C₁₅ = 1.9, C₂₅ = −7.4, C₃₅ = −2.2, C₄₆ = −8.1.", "A polycrystal, by Hill's mean: bulk modulus 44.8 GPa, shear modulus 21.5 GPa, Young's modulus 55.7 GPa, Poisson's ratio 0.29.", "Held at the hybrid's lattice and not its own, and with its atoms relaxed, r²SCAN gives a bulk modulus of 58.0 GPa and a shear modulus of 23.7 GPa."]}, "run_times": {"this_calculation": ["r²SCAN relaxation in a fixed cell for the elastic constants, 9 runs (24 atoms, 60 k-points): from 20 s (7 steps) to 77 s (6 steps) on 16 vCPUs, summing to 7.0 min.", "HSEsol relaxation in a fixed cell for the elastic constants, 8 runs (24 atoms, 20 k-points): from 4.9 min (4 steps) to 27 min (7 steps) on 16 vCPUs, summing to 2.0 h.", "r²SCAN single point for the elastic constants, 12 runs (24 atoms): from 15 s (20 k-points) to 32 s (60 k-points) on 4 vCPUs (Intel Xeon), summing to 4.3 min.", "r²SCAN single point for the elastic constants, 4 runs (24 atoms, 60 k-points): 7 to 9 s each on 16 vCPUs (AMD EPYC), summing to 32 s.", "Together these used 34 vCPU-hours."]}}